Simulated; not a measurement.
{"material": "amorphous P₀.₉Si₀.₁O₂.₄₅ on Si", "family": "amorphous insulators on silicon, germanium and other cubic channels", "design": {"channel": "Si", "host": "P", "guest": "Si", "share": 0.1, "nitrogen": 0}, "what": "one cell of amorphous P₀.₉Si₀.₁O₂.₄₅", "formula": "O76P28Si3", "method": "Quenched from the melt with the learned potential PET-MAD, which also gave the vibrations, and relaxed with its cell in r²SCAN (our DFT code). The gap with vibrations is from one snapshot, so its difference from the gap at rest is noisy. A gap is at Γ. It passes over one filled level for every 20 anions, and up to as many empty ones that are spread over fewer than ten atoms. The optical permittivity is from r²SCAN in VASP.", "check_against_measurements": {"summary": "This method failed its check, against internal photoemission from one group on 12 channels and photoemission from seven groups on silicon. Between channels, a change in the insulator's conduction edge over the channel's valence edge was 0.68 eV off (root mean square), where 0.5 was allowed and predicting no change gives 0.70. A change of insulator was 0.69 eV off for electrons, against 0.64, and 0.87 for holes, against 0.92. Without silica, both were about twice as far off as predicting no change. Against internal photoemission, the conduction edges of insulators other than silica lay 0.5 eV too low on silicon, on average, and 0.5 eV too high on germanium. Barriers for holes were 0.7 eV too high on average, and Al₂O₃'s and HfO₂'s on silicon 0.9 to 2.3 eV too high. Nine of the alloy channels weren't compared, SiGe among them. The channel's gap, which the barrier for electrons subtracts, is unchecked, as are the density, the permittivity and the bonds.", "properties": {}}, "caveats": ["By our own rule, a cell is partly crystallised if its cations' strongest Bragg peak is over half a perfect crystal's. Glassy ones have 0.15 to 0.4 of it, and some lie between.", "The hybrid's gaps of these glasses can miss those of real films by about 2 eV either way. Silica's is 9.9 eV against a measured 8.9 (Afanas'ev and Stesmans, 2000)."], "quench_ps": 14.4, "partly_crystallised": false, "density_g_cm3": 2.08, "optical_permittivity_zz": 2.045, "gap_ev": {"r2scan": 5.395, "hse06": 6.582, "dielectric_dependent_pbe0": 9.996, "dielectric_dependent_pbe0_with_vibrations": 8.994}, "cations": {"P": {"anions_around": 4.0, "median_bond_angstrom": 1.586}, "Si": {"anions_around": 4.333, "median_bond_angstrom": 1.637}}, "largest_force_left_ev_angstrom": 0.147, "structure_from_learned_potential": {"lattice_angstrom": [[12.768, 0.0, 0.0], [0.0, 12.768, 0.0], [0.0, 0.0, 12.768]], "sites_fractional": [["O", 0.9283, 0.4974, 0.9818], ["O", 0.372, 0.5727, 0.5001], ["O", 0.5441, 0.262, 0.0755], ["O", 0.9986, 0.3428, 0.8832], ["P", 0.2759, 0.6602, 0.4825], ["P", 0.1474, 0.4551, 0.1312], ["P", 0.4857, 0.5845, 0.5369], ["P", 0.0847, 0.2057, 0.3215], ["P", 0.9871, 0.0858, 0.6828], ["P", 0.3503, 0.7138, 0.276], ["O", 0.8313, 0.2331, 0.8155], ["O", 0.0671, 0.9752, 0.9767], ["O", 0.6784, 0.8998, 0.5839], ["O", 0.5079, 0.698, 0.5666], ["O", 0.9255, 0.7203, 0.3875], ["O", 0.3856, 0.3415, 0.9931], ["O", 0.2036, 0.423, 0.4324], ["P", 0.8252, 0.7121, 0.8865], ["O", 0.8646, 0.0976, 0.668], ["O", 0.3709, 0.7425, 0.7081], ["O", 0.1814, 0.6335, 0.5371], ["O", 0.5631, 0.0587, 0.5773], ["O", 0.7121, 0.5144, 0.6006], ["P", 0.296, 0.6183, 0.0746], ["O", 0.4803, 0.4075, 0.1519], ["O", 0.6724, 0.1727, 0.6994], ["O", 0.8851, 0.6177, 0.8265], ["O", 0.3698, 0.2446, 0.1639], ["O", 0.6656, 0.8922, 0.9171], ["O", 0.9769, 0.1493, 0.2953], ["O", 0.2807, 0.8044, 0.2285], ["O", 0.1256, 0.8451, 0.1221], ["P", 0.5556, 0.1298, 0.6782], ["Si", 0.5716, 0.9428, 0.649], ["Si", 0.9429, 0.2828, 0.787], ["O", 0.7649, 0.0353, 0.8328], ["O", 0.0823, 0.4507, 0.2233], ["O", 0.0967, 0.4217, 0.0231], ["O", 0.3344, 0.7662, 0.5119], ["Si", 0.7779, 0.1357, 0.7552], ["O", 0.9719, 0.9532, 0.3454], ["P", 0.2492, 0.8405, 0.1117], ["O", 0.3556, 0.5602, 0.9987], ["O", 0.0528, 0.0207, 0.1733], ["O", 0.7423, 0.8219, 0.4125], ["O", 0.1495, 0.27, 0.5489], ["O", 0.5636, 0.4351, 0.9587], ["P", 0.4129, 0.7804, 0.6103], ["P", 0.4876, 0.2836, 0.1868], ["O", 0.8222, 0.4908, 0.4351], ["O", 0.7782, 0.6231, 0.9669], ["P", 0.7059, 0.0072, 0.9369], ["P", 0.3001, 0.2917, 0.0708], ["O", 0.3017, 0.9328, 0.0745], ["O", 0.2691, 0.6646, 0.3594], ["P", 0.9942, 0.4595, 0.645], ["O", 0.0185, 0.1869, 0.7491], ["O", 0.8054, 0.9904, 0.0132], ["P", 0.8364, 0.5299, 0.9055], ["O", 0.8634, 0.8551, 0.5364], ["O", 0.7725, 0.0236, 0.4531], ["P", 0.9811, 0.3832, 0.997], ["O", 0.1539, 0.2262, 0.2346], ["O", 0.0276, 0.4239, 0.5306], ["O", 0.2253, 0.2249, 0.0196], ["O", 0.4778, 0.2115, 0.69], ["P", 0.1167, 0.3624, 0.4718], ["P", 0.7589, 0.9197, 0.4955], ["O", 0.5537, 0.0263, 0.7509], ["O", 0.5709, 0.5395, 0.4603], ["P", 0.5015, 0.3736, 0.0293], ["O", 0.7832, 0.4428, 0.8562], ["O", 0.5881, 0.8416, 0.7382], ["O", 0.0247, 0.1208, 0.5666], ["P", 0.8142, 0.5496, 0.5314], ["P", 0.8445, 0.7613, 0.4547], ["O", 0.2675, 0.7355, 0.0462], ["P", 0.6216, 0.7997, 0.845], ["P", 0.0483, 0.9362, 0.0806], ["P", 0.1422, 0.1445, 0.5334], ["O", 0.1848, 0.5729, 0.1065], ["O", 0.3541, 0.6289, 0.1863], ["O", 0.6306, 0.0817, 0.9763], ["O", 0.0744, 0.5002, 0.7134], ["P", 0.8265, 0.9336, 0.1208], ["O", 0.0445, 0.3024, 0.3884], ["O", 0.7468, 0.8639, 0.1598], ["P", 0.9638, 0.0299, 0.2624], ["O", 0.9297, 0.315, 0.071], ["O", 0.5521, 0.7308, 0.9019], ["O", 0.9395, 0.8808, 0.1063], ["O", 0.2548, 0.3943, 0.1289], ["P", 0.6148, 0.456, 0.553], ["O", 0.2242, 0.0862, 0.5836], ["O", 0.5307, 0.2526, 0.2858], ["O", 0.8866, 0.7976, 0.9275], ["O", 0.1368, 0.133, 0.409], ["O", 0.465, 0.8856, 0.5922], ["O", 0.7927, 0.6709, 0.5291], ["O", 0.4505, 0.7393, 0.3223], ["O", 0.9046, 0.542, 0.6152], ["O", 0.7321, 0.742, 0.8124], ["O", 0.9307, 0.3634, 0.6873], ["O", 0.5169, 0.5029, 0.6246], ["O", 0.6192, 0.3463, 0.5295], ["O", 0.0256, 0.9862, 0.7194], ["O", 0.8589, 0.0315, 0.1952]]}, "structure_after_r2scan": {"lattice_angstrom": [[11.45, 0.539, 0.473], [0.539, 13.105, 0.059], [0.473, 0.059, 11.574]], "sites_fractional": [["O", 0.9099, 0.4806, 0.9948], ["O", 0.3411, 0.5929, 0.4726], ["O", 0.6104, 0.2326, 0.1745], ["O", 0.9819, 0.3103, 0.9028], ["P", 0.233, 0.6855, 0.4605], ["P", 0.1759, 0.4591, 0.1029], ["P", 0.465, 0.5941, 0.5127], ["P", 0.1054, 0.2206, 0.2958], ["P", 0.0195, 0.0671, 0.6713], ["P", 0.3508, 0.7212, 0.2367], ["O", 0.8134, 0.2274, 0.7932], ["O", 0.0181, 0.9874, 0.946], ["O", 0.6596, 0.8842, 0.6246], ["O", 0.479, 0.6971, 0.5673], ["O", 0.9339, 0.7232, 0.3492], ["O", 0.5018, 0.3389, 0.0249], ["O", 0.2786, 0.3889, 0.3963], ["P", 0.7691, 0.6985, 0.9492], ["O", 0.8835, 0.0728, 0.6591], ["O", 0.3089, 0.7396, 0.7237], ["O", 0.124, 0.6562, 0.5153], ["O", 0.5267, 0.0378, 0.5676], ["O", 0.7142, 0.4986, 0.5746], ["P", 0.3152, 0.6225, 0.0157], ["O", 0.5062, 0.3776, 0.2359], ["O", 0.6593, 0.1517, 0.6649], ["O", 0.8651, 0.6316, 0.8638], ["O", 0.3915, 0.2364, 0.1731], ["O", 0.6218, 0.9263, 0.958], ["O", 0.9835, 0.1712, 0.303], ["O", 0.3053, 0.8201, 0.1708], ["O", 0.1149, 0.8584, 0.0901], ["P", 0.5247, 0.1254, 0.659], ["Si", 0.5259, 0.9413, 0.6722], ["Si", 0.9457, 0.2598, 0.7871], ["O", 0.7422, 0.0411, 0.8392], ["O", 0.1182, 0.4786, 0.2169], ["O", 0.1083, 0.403, 0.0123], ["O", 0.29, 0.781, 0.5077], ["Si", 0.7696, 0.1256, 0.738], ["O", 0.996, 0.9809, 0.363], ["P", 0.2517, 0.8433, 0.0481], ["O", 0.4076, 0.5773, 0.9359], ["O", 0.0468, 0.0385, 0.1543], ["O", 0.7232, 0.8107, 0.4243], ["O", 0.2056, 0.2514, 0.5379], ["O", 0.6929, 0.4026, 0.0835], ["P", 0.3652, 0.7809, 0.6198], ["P", 0.4899, 0.2554, 0.2592], ["O", 0.8745, 0.4831, 0.4053], ["O", 0.7155, 0.5909, 0.9881], ["P", 0.6614, 0.038, 0.9545], ["P", 0.3747, 0.2963, 0.0532], ["O", 0.296, 0.9276, 0.983], ["O", 0.2378, 0.7029, 0.3259], ["P", 0.0216, 0.4418, 0.6597], ["O", 0.0329, 0.1561, 0.7598], ["O", 0.7601, 0.0328, 0.0454], ["P", 0.8169, 0.5239, 0.9104], ["O", 0.8667, 0.8304, 0.5417], ["O", 0.7577, 0.0026, 0.472], ["P", 0.9771, 0.3707, 0.0181], ["O", 0.157, 0.242, 0.1815], ["O", 0.1065, 0.4288, 0.5444], ["O", 0.3277, 0.244, 0.9617], ["O", 0.4469, 0.2183, 0.6565], ["P", 0.1782, 0.3496, 0.4598], ["P", 0.7451, 0.9005, 0.5159], ["O", 0.51, 0.0426, 0.7626], ["O", 0.5707, 0.5574, 0.4235], ["P", 0.5935, 0.3471, 0.1203], ["O", 0.7882, 0.4519, 0.8253], ["O", 0.5186, 0.8584, 0.7916], ["O", 0.062, 0.1211, 0.5497], ["P", 0.838, 0.5333, 0.5141], ["P", 0.8473, 0.7486, 0.4441], ["O", 0.2581, 0.734, 0.9902], ["P", 0.5674, 0.8304, 0.9067], ["P", 0.023, 0.9523, 0.0642], ["P", 0.1942, 0.134, 0.5048], ["O", 0.201, 0.5628, 0.0332], ["O", 0.3509, 0.6319, 0.1472], ["O", 0.5725, 0.122, 0.9776], ["O", 0.0723, 0.4817, 0.7581], ["P", 0.7872, 0.9761, 0.1621], ["O", 0.0777, 0.3126, 0.3847], ["O", 0.6944, 0.9239, 0.2207], ["P", 0.9667, 0.0555, 0.2747], ["O", 0.9323, 0.3196, 0.1211], ["O", 0.4971, 0.7797, 0.9964], ["O", 0.9083, 0.9093, 0.1265], ["O", 0.3026, 0.4014, 0.0959], ["P", 0.6123, 0.4587, 0.51], ["O", 0.2832, 0.0601, 0.5426], ["O", 0.4741, 0.208, 0.371], ["O", 0.8081, 0.7607, 0.0378], ["O", 0.1867, 0.1414, 0.3674], ["O", 0.4227, 0.8802, 0.6094], ["O", 0.8058, 0.6522, 0.5195], ["O", 0.4553, 0.7233, 0.2983], ["O", 0.9178, 0.5179, 0.6175], ["O", 0.6846, 0.7561, 0.8645], ["O", 0.9693, 0.3361, 0.6752], ["O", 0.4945, 0.4994, 0.5947], ["O", 0.6255, 0.3572, 0.4636], ["O", 0.0794, 0.9681, 0.6909], ["O", 0.8377, 0.0659, 0.2327]]}, "run_times": ["r²SCAN and HSE06 on the channel's crystal in our DFT code (8 atoms): 26 s on 16 vCPUs (Intel Xeon).", "melt, quench and vibrations of the glass with PET-MAD, 6 runs (107 atoms): 1,215 to 2,774 s each on 4 vCPUs (AMD EPYC, Intel Xeon).", "r²SCAN relaxation of the glass in our DFT code, 6 runs (107 atoms): 667 to 1,378 s each on 16 vCPUs (AMD EPYC, Intel Xeon).", "levels of the glass in our DFT code, once with HSE06 and twice with dielectric-dependent PBE0, 6 runs (107 atoms): 243 to 469 s each on 16 vCPUs (AMD EPYC, Intel Xeon).", "melt and quench of the insulator on the channel with PET-MAD, 10 runs (228 atoms): 528 to 1,552 s each on 16 vCPUs (AMD EPYC, Intel Xeon).", "r²SCAN relaxation of the stack in our DFT code, 10 runs (228 atoms): 185 to 656 s each on 16 vCPUs (AMD EPYC, Intel Xeon)."]}